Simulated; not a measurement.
{"material": "amorphous SiO₂/largely crystalline HfO₂ with an oxide layer of Tc", "family": "dipole layers between amorphous silica and largely crystalline hafnia", "design": {"dopant": "Tc", "codopant": null, "share": 50}, "added_cations_1e14_per_cm2": {"Tc": 7.26}, "method": "Learned potentials made this structure. NEP89 quenched the two films, and PET-MAD relaxed them, and then, with every mass set to 25 u, melted the middle of the stack at 5000 K, held it at 3200 K for 4.5 ps, cooled it to 1400 K in 9 ps and then to 100 K, and relaxed it. r²SCAN at 500 eV (PAW, Γ point, dipole correction) then relaxed it for up to 12 steps, towards 0.12 eV/Å. Atoms tagged 0 stayed where the potentials put them, and those tagged 2 moved as one body. The undoped stacks' and crystalline oxides' values were calculated beforehand in the DFT code, with the same PAW files. A threshold shift is the vacuum step of a blank, which is the same stack with a layer of HfO₂, less this stack's. In trials with Tc alone, no chain of bonds joined the silica to the hafnia in 8 of 11 cells. The shift of such a cell is that of two separate faces with the oxide between them, and not of a bonded gate stack.", "check_against_measurements": "This method missed its check: for six elements, differences between mean shifts were 0.32 V off, where 0.25 was allowed and predicting no change gives 0.44. That supports a large change's direction, and not its size. The other quantities are unchecked. No measured shift was compared for Tc.", "limits": "There is no silicon channel, gate metal or fixed charge, and the layer was put at the interface by hand. The potentials have no explicit long-range electrostatics. PET-MAD's energies favour large dipoles more than r²SCAN's do, so it probably exaggerates differences between layers. The slab's free faces can set its gap. The melt's height is fixed by an assumed volume for each oxide, which the added thickness mostly repeats.", "note": "This is one small glass. Its step scatters from glass to glass by 0.6 to 1.2 V, depending on the layer, so only the mean of many is a prediction. A state's shares are as the DFT code divides it among the atoms, and another division would give other shares.", "zero_of_the_shifts": "The blank only adds HfO₂ to HfO₂, which should shift nothing, yet its vacuum step lies 0.26 ± 0.05 V from that of the stack with no layer, for an unknown cause. So the zero of these shifts is unsure by about that much, and those from the blank were mostly more negative than the measured ones.", "r2SCAN": {"vacuum_step_hafnia_less_silica_eV": -2.156, "slab_gap_eV": 0.568, "highest_filled_state_shares": {"O": 0.42, "Si": 0.0, "Hf": 0.01, "Tc": 0.56}, "lowest_empty_state_shares": {"O": 0.49, "Si": 0.0, "Hf": 0.01, "Tc": 0.49}, "threshold_shift_V": -0.229, "largest_force_left_eV_per_angstrom": 0.064, "dopants": {"Tc": {"effective_coordination_number": 3.94, "oxygen_bond_angstrom": 1.735, "share_of_its_oxygens_on_Si": 0.21, "share_of_its_oxygens_on_Hf": 0.29}}, "Si_O_Si_bridges": 43, "oxygens_on_one_Si": 10, "O_O_bonds": 1}, "structure_from_the_learned_potentials": {"cell_angstrom": [10.5, 10.5, 33.0], "elements": "O Si Si Si O O O Si O O O Si Si O Si O Si Si Si O Si O O Si O O O Si Si O O O O O Si O O Si O O Si O O O O Si O O Si O O O O Si O Si O O O Si Si O O Si O O O O O O O O Hf O O Hf O O O O Hf O O Hf Hf O Hf O O O Hf O Hf O O O O O Hf O Hf O O O Hf O O Hf O O Hf Hf O O Hf O O O O Hf Hf O O O O Hf O Hf O O Hf O O O Hf O O O Hf O Hf O O Hf O O O O Tc O O O O O O O O O O O O O O O Tc O O O O O O O O Tc Tc O Tc Tc Tc Tc", "tags": "111000111110010001101110010110011100010110000011001010110000011100100001212122111212211222111112212121112212111121222211221111222212112222221121111111111111111111111111111111111111", "positions_angstrom": [[5.625, 6.872, 10.641], [4.364, 5.868, 10.952], [6.711, 6.962, 9.426], [1.159, 3.825, 6.279], [6.919, 7.622, 6.295], [6.469, 1.469, 6.516], [9.861, 4.316, 10.248], [9.442, 1.251, 11.878], [10.133, 8.018, 11.979], [7.974, 9.402, 10.99], [3.415, 1.033, 11.03], [8.874, 3.632, 6.604], [10.361, 4.846, 8.78], [4.112, 0.565, 17.812], [3.841, 4.795, 6.083], [1.033, 4.197, 7.866], [7.846, 0.888, 7.194], [7.374, 0.258, 10.276], [4.251, 10.285, 10.394], [4.77, 3.497, 5.684], [8.526, 4.967, 10.986], [10.428, 0.799, 10.679], [10.369, 6.593, 14.343], [8.081, 8.376, 7.179], [1.217, 0.791, 8.516], [9.749, 2.524, 12.813], [1.856, 8.238, 7.697], [0.844, 6.943, 15.554], [0.774, 10.286, 9.759], [8.982, 2.022, 6.898], [10.392, 9.069, 9.148], [2.999, 6.775, 11.12], [4.157, 9.041, 11.416], [6.388, 2.809, 13.58], [2.26, 1.358, 7.413], [3.602, 4.779, 7.682], [3.718, 9.927, 8.906], [8.878, 9.062, 12.279], [2.317, 4.683, 5.49], [7.978, 1.436, 11.218], [3.111, 1.515, 12.575], [7.567, 8.204, 8.738], [1.594, 2.268, 6.264], [10.159, 4.002, 5.653], [4.715, 6.122, 5.761], [6.066, 3.047, 6.567], [1.781, 9.347, 10.663], [5.807, 0.054, 10.239], [0.318, 7.854, 8.172], [0.245, 6.421, 8.946], [2.227, 8.436, 13.122], [8.157, 9.908, 6.637], [2.198, 6.005, 15.447], [4.162, 3.597, 8.624], [9.392, 10.461, 12.911], [2.705, 8.345, 11.58], [7.372, 3.883, 6.043], [3.384, 2.216, 8.225], [7.768, 0.681, 8.779], [3.17, 9.232, 7.53], [5.41, 7.195, 6.771], [4.117, 4.49, 10.036], [7.958, 6.065, 9.929], [9.487, 6.947, 13.054], [5.585, 6.609, 8.286], [2.811, 0.039, 6.637], [5.55, 2.39, 10.966], [9.612, 7.793, 7.051], [8.996, 4.578, 7.927], [4.389, 8.449, 6.839], [5.712, 3.369, 8.139], [9.505, 3.922, 18.521], [4.19, 0.006, 27.081], [1.76, 8.786, 23.93], [5.662, 0.008, 25.696], [2.799, 7.065, 23.397], [2.897, 8.764, 27.453], [8.182, 7.006, 25.502], [10.497, 8.404, 20.01], [5.204, 8.662, 20.264], [4.604, 7.175, 19.178], [8.186, 3.507, 25.503], [2.679, 7.801, 19.27], [4.19, 3.507, 27.084], [6.774, 5.26, 25.987], [4.066, 8.898, 15.688], [0.648, 5.242, 21.901], [5.657, 7.008, 25.694], [0.091, 1.756, 27.504], [0.09, 8.758, 27.506], [2.47, 9.656, 14.64], [9.212, 8.676, 22.372], [8.544, 3.489, 23.352], [5.905, 7.838, 17.678], [1.677, 5.233, 23.849], [2.937, 0.008, 25.495], [5.338, 8.756, 27.509], [8.655, 6.449, 18.923], [9.442, 3.507, 27.084], [4.156, 8.486, 23.072], [1.524, 5.261, 25.982], [5.958, 6.931, 15.029], [4.649, 0.333, 22.513], [1.899, 3.79, 21.735], [1.527, 1.759, 25.98], [0.406, 7.01, 25.691], [1.469, 10.183, 18.758], [6.777, 1.757, 25.989], [9.535, 5.443, 23.222], [4.74, 3.23, 22.428], [6.0, 1.691, 22.014], [2.861, 10.351, 23.315], [5.662, 3.508, 25.697], [7.052, 5.169, 23.82], [1.526, 8.76, 25.979], [0.411, 0.009, 25.69], [0.089, 5.258, 27.506], [5.335, 5.258, 27.51], [7.224, 3.458, 21.737], [5.735, 5.136, 22.111], [9.44, 7.008, 27.083], [8.188, 0.001, 25.503], [7.034, 4.248, 19.32], [4.199, 3.343, 18.101], [9.579, 3.942, 21.245], [8.508, 0.0, 23.418], [2.935, 3.51, 25.499], [9.445, 0.005, 27.083], [8.148, 5.26, 27.457], [8.151, 1.76, 27.458], [2.981, 3.598, 23.33], [2.895, 5.263, 27.453], [4.175, 5.533, 23.244], [7.198, 0.004, 21.846], [6.776, 8.758, 25.987], [2.93, 7.017, 25.497], [0.41, 3.51, 25.691], [2.898, 1.76, 27.452], [4.187, 7.009, 27.082], [5.339, 1.757, 27.509], [5.831, 8.933, 22.098], [6.996, 8.814, 23.89], [8.148, 8.757, 27.46], [8.244, 7.058, 23.431], [1.266, 0.73, 15.115], [6.749, 7.012, 22.025], [7.239, 4.143, 11.447], [9.433, 1.805, 15.247], [1.551, 9.021, 19.947], [3.633, 0.421, 13.643], [9.493, 1.734, 23.252], [4.038, 5.932, 17.482], [7.016, 1.803, 23.828], [1.682, 6.931, 21.784], [1.225, 8.452, 15.766], [4.913, 5.734, 20.407], [2.772, 1.785, 19.877], [3.802, 3.75, 15.566], [1.529, 1.704, 12.808], [6.823, 9.448, 15.569], [0.679, 5.677, 19.747], [3.866, 2.937, 12.783], [0.058, 6.336, 16.881], [2.028, 9.886, 21.424], [8.338, 3.364, 19.965], [1.754, 4.18, 17.484], [8.342, 1.703, 19.776], [2.206, 1.72, 23.747], [9.099, 5.575, 12.371], [4.904, 5.195, 12.36], [9.598, 8.708, 23.813], [5.568, 1.691, 19.996], [0.909, 3.561, 14.891], [4.152, 1.843, 18.922], [3.022, 4.824, 16.572], [8.232, 7.996, 13.367], [5.626, 3.455, 12.247], [5.7, 8.285, 15.974], [0.326, 2.088, 14.353], [10.028, 5.629, 18.461]]}, "structure_after_r2SCAN": {"cell_angstrom": [10.5, 10.5, 33.0], "elements": "O Si Si Si O O O Si O O O Si Si O Si O Si Si Si O Si O O Si O O O Si Si O O O O O Si O O Si O O Si O O O O Si O O Si O O O O Si O Si O O O Si Si O O Si O O O O O O O O Hf O O Hf O O O O Hf O O Hf Hf O Hf O O O Hf O Hf O O O O O Hf O Hf O O O Hf O O Hf O O Hf Hf O O Hf O O O O Hf Hf O O O O Hf O Hf O O Hf O O O Hf O O O Hf O Hf O O Hf O O O O Tc O O O O O O O O O O O O O O O Tc O O O O O O O O Tc Tc O Tc Tc Tc Tc", "tags": "111000111110010001101110010110011100010110000011001010110000011100100001212122111212211222111112212121112212111121222211221111222212112222221121111111111111111111111111111111111111", "positions_angstrom": [[5.649, 6.837, 10.641], [4.387, 5.839, 10.954], [6.726, 6.949, 9.421], [1.159, 3.825, 6.279], [6.919, 7.622, 6.295], [6.469, 1.469, 6.516], [9.874, 4.314, 10.253], [9.505, 1.215, 11.908], [10.2, 7.981, 12.027], [8.056, 9.382, 10.99], [3.517, 1.012, 11.044], [8.874, 3.632, 6.604], [10.361, 4.846, 8.78], [4.24, 0.603, 17.858], [3.841, 4.795, 6.083], [1.033, 4.197, 7.866], [7.846, 0.888, 7.194], [7.432, 0.238, 10.283], [4.307, 10.253, 10.381], [4.77, 3.497, 5.684], [8.555, 4.978, 11.007], [10.488, 0.772, 10.706], [10.375, 6.602, 14.438], [8.081, 8.376, 7.179], [1.217, 0.791, 8.516], [9.876, 2.457, 12.862], [1.856, 8.238, 7.697], [0.865, 6.932, 15.649], [0.799, 10.27, 9.754], [8.982, 2.022, 6.898], [10.392, 9.069, 9.148], [3.019, 6.741, 11.095], [4.192, 8.995, 11.379], [6.45, 2.906, 13.681], [2.26, 1.358, 7.413], [3.602, 4.779, 7.682], [3.718, 9.927, 8.906], [8.938, 9.025, 12.288], [2.317, 4.683, 5.49], [8.046, 1.408, 11.238], [3.23, 1.457, 12.6], [7.567, 8.204, 8.738], [1.594, 2.268, 6.264], [10.159, 4.002, 5.653], [4.715, 6.122, 5.761], [6.066, 3.047, 6.567], [1.809, 9.322, 10.651], [5.868, -0.008, 10.244], [0.318, 7.854, 8.172], [0.245, 6.421, 8.946], [2.311, 8.403, 13.111], [8.157, 9.908, 6.637], [2.192, 5.924, 15.515], [4.162, 3.597, 8.624], [9.449, 10.42, 12.933], [2.738, 8.313, 11.553], [7.372, 3.883, 6.043], [3.384, 2.216, 8.225], [7.768, 0.681, 8.779], [3.17, 9.232, 7.53], [5.41, 7.195, 6.771], [4.162, 4.44, 10.062], [7.984, 6.081, 9.955], [9.533, 6.922, 13.105], [5.585, 6.609, 8.286], [2.811, 0.039, 6.637], [5.661, 2.3, 11.107], [9.612, 7.793, 7.051], [8.996, 4.578, 7.927], [4.389, 8.449, 6.839], [5.712, 3.369, 8.139], [9.538, 3.995, 18.712], [4.254, -0.021, 27.214], [1.81, 8.761, 24.065], [5.727, -0.02, 25.829], [2.832, 7.032, 23.518], [2.962, 8.737, 27.586], [8.247, 6.979, 25.635], [10.536, 8.399, 20.111], [5.264, 8.627, 20.388], [4.661, 7.144, 19.321], [8.25, 3.48, 25.636], [2.737, 7.827, 19.416], [4.254, 3.48, 27.217], [6.839, 5.233, 26.121], [4.276, 8.793, 15.68], [0.705, 5.208, 21.955], [5.722, 6.981, 25.827], [0.155, 1.73, 27.637], [0.155, 8.731, 27.64], [2.649, 9.57, 14.641], [9.263, 8.69, 22.521], [8.612, 3.501, 23.43], [5.969, 7.793, 17.805], [1.719, 5.203, 23.979], [3.001, -0.019, 25.629], [5.402, 8.729, 27.642], [8.564, 6.434, 19.041], [9.506, 3.48, 27.218], [4.186, 8.459, 23.186], [1.588, 5.234, 26.115], [6.208, 6.81, 15.198], [4.683, 0.303, 22.645], [1.969, 3.764, 21.848], [1.592, 1.732, 26.114], [0.47, 6.983, 25.824], [1.523, 10.192, 18.881], [6.842, 1.73, 26.122], [9.608, 5.471, 23.337], [4.782, 3.198, 22.592], [6.032, 1.655, 22.149], [2.903, 10.324, 23.445], [5.726, 3.481, 25.83], [7.118, 5.138, 23.949], [1.591, 8.732, 26.113], [0.476, -0.018, 25.824], [0.153, 5.232, 27.64], [5.4, 5.231, 27.643], [7.236, 3.419, 21.852], [5.771, 5.104, 22.259], [9.504, 6.981, 27.217], [8.252, -0.026, 25.637], [7.07, 4.299, 19.447], [4.337, 3.378, 18.175], [9.578, 3.924, 21.439], [8.532, -0.004, 23.543], [2.999, 3.482, 25.633], [9.509, -0.022, 27.216], [8.213, 5.233, 27.591], [8.215, 1.732, 27.592], [3.014, 3.578, 23.458], [2.959, 5.236, 27.586], [4.221, 5.503, 23.391], [7.223, -0.024, 21.968], [6.84, 8.731, 26.12], [2.995, 6.99, 25.631], [0.474, 3.483, 25.825], [2.963, 1.733, 27.586], [4.251, 6.982, 27.215], [5.403, 1.73, 27.643], [5.881, 8.895, 22.23], [7.034, 8.798, 24.027], [8.213, 8.73, 27.593], [8.316, 7.042, 23.559], [1.455, 0.653, 15.145], [6.792, 6.986, 22.181], [7.263, 4.155, 11.47], [9.605, 1.739, 15.302], [1.587, 9.025, 20.063], [3.787, 0.349, 13.638], [9.527, 1.723, 23.384], [4.001, 5.962, 17.593], [7.05, 1.749, 23.959], [1.734, 6.917, 21.904], [1.392, 8.41, 15.783], [4.93, 5.73, 20.573], [2.795, 1.814, 19.845], [3.939, 3.796, 15.668], [1.638, 1.585, 12.817], [7.054, 9.323, 15.737], [0.724, 5.672, 19.86], [3.93, 2.905, 12.838], [0.14, 6.464, 17.048], [2.046, 9.882, 21.545], [8.338, 3.347, 20.075], [1.849, 4.071, 17.548], [8.406, 1.685, 19.867], [2.244, 1.691, 23.894], [9.158, 5.556, 12.398], [4.916, 5.187, 12.376], [9.635, 8.704, 23.959], [5.579, 1.702, 20.124], [1.129, 3.432, 14.911], [4.228, 1.871, 18.976], [3.062, 4.814, 16.652], [8.266, 7.969, 13.369], [5.677, 3.455, 12.308], [5.886, 8.188, 16.084], [0.487, 1.984, 14.38], [10.002, 5.713, 18.6]]}, "run_times": ["melt and quench of 2 cells with the learned potential PET-MAD, 64 runs (180 atoms): 2,883 to 8,793 s each on 4 vCPUs (AMD EPYC, Intel Xeon).", "r²SCAN relaxation, 114 runs (180 atoms): 167 to 1,161 s each on 16 vCPUs (AMD EPYC, Intel Xeon).", "HSE06 single point, 4 runs (180 atoms): 916 to 1,909 s each on 16 vCPUs (AMD EPYC, Intel Xeon).", "r²SCAN relaxation (180 atoms): 895 s on 16 vCPUs (AMD EPYC)."]}